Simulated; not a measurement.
{"formula": "Sr6NiRh", "space_group": "C2/m", "property": "relaxed structure and formation energy", "method": {"name": "r²SCAN+rVV10", "program": "dft", "known_error": "On layered crystals in our tests, it missed measured formation enthalpies by 0.08 eV per atom and volumes by 1.9% on average. Its competing phases and elements may have used any of our builds. Put on one zero, their energies agreed within 0.13 meV per atom in nine of ten, but about one magnetic run in fifty ended in another state."}, "notes": ["A learned potential took the relaxation's first steps, and DFT finished it. No distortion of lower symmetry was looked for, except any that an order of spins or orbitals brings, so the crystal may be unstable against one.", "The hull is built from a list of measured and predicted phases of these elements, in the same method. Most of those were relaxed by a learned potential and then loosely by DFT, which in a few left the potential's cell as it was.", "In our tests the cohesive energies of 22 transition metals missed by 0.4 eV per atom on average, and a compound carries its elements' errors in proportion.", "The states at the Fermi level are averaged over about 0.1 eV.", "A label such as Sr1 counts that element's sites, in the structure's order.", "Our list of phases has no other structure of this formula, so none was compared."], "caution": "Some of these results are doubtful; see the notes after them.", "values": {"formation_energy_eV_per_atom": -0.037, "energy_above_hull_meV_per_atom": 75, "cohesive_energy_eV_per_atom": 2.84, "band_gap_eV": 0.0, "states_at_fermi_level_per_eV_per_atom": 0.55, "unenhanced_sommerfeld_coefficient_mJ_per_K2_per_mol_of_atoms": 1.3, "density_g_per_cm3": 3.51, "volume_Å3_per_atom": 40.63, "magnetic_order": "ferrimagnetic", "kind_of_order_is_decided_in_this_method": false, "net_moment_μB_per_formula_unit": 0.07, "dimensions_of_bonding": 2, "is_polar": false, "nearest_neighbours_Å": {"Sr–Rh": 2.93, "Sr–Ni": 2.95}, "neighbours": {"Sr1": "1 Rh at 2.95 Å and 1 Ni at 2.97 Å (Rh–Sr–Ni 180°)", "Sr2": "1 Rh at 2.93 Å and 1 Ni at 2.95 Å (Rh–Sr–Ni 94°)", "Ni": "6 Sr (4 at 2.95 and 2 at 2.97 Å) [octahedron, angles 85 to 95°]", "Rh": "6 Sr (4 at 2.93 and 2 at 2.95 Å) [octahedron, angles 86 to 94°]"}, "lowest_mixture_of_other_formulas": [{"formula": "Sr6Rh", "space_group": "Pnma", "share_of_atoms": 0.875, "formation_energy_eV_per_atom": -0.127, "structure_is_from": "Alexandria"}, {"formula": "Ni", "share_of_atoms": 0.125}], "energy_above_that_mixture_meV_per_atom": 75}, "structure": {"cell": {"a": 7.323, "b": 12.727, "c": 7.323, "beta": 107.76}, "sites": [["Sr", "4i", 0.2512, 0, 0.7492], ["Sr", "8j", 0.2485, 0.3428, 0.748], ["Ni", "2a", 0, 0, 0], ["Rh", "2d", 0, 0.5, 0.5]], "relaxed_in": "r²SCAN+rVV10", "before_relaxation": {"source": "a calculated one from the Alexandria database", "space_group": "C2/m", "cell": {"a": 7.383, "b": 12.737, "c": 7.38, "beta": 107.74}, "sites": [["Sr", "4i", 0.2511, 0, 0.7495], ["Sr", "8j", 0.2489, 0.3419, 0.7483], ["Ni", "2a", 0, 0, 0], ["Rh", "2d", 0, 0.5, 0.5]]}}, "notes_on_the_results": {"notes": ["The strongest bonds, judged by their lengths, form layers, and the shortest contact between those is Sr–Sr at 4.34 Å.", "The formation energy is relative to fcc Sr (ferromagnetic in r²SCAN+rVV10, unlike the real metal; the moments lower that metal by about 8 meV per Sr atom), ferromagnetic fcc Ni and fcc Rh.", "The magnetic order is undecided, since the lowest states are too close to rank with confidence. DFT often gives a metal weak moments that the real one lacks, so this one's may not be real.", "The Sr–Sr contact of 4.34 Å isn't counted as a bond, but is at most 5% longer than the bonds in Sr metal, so the crystal's bonding may well be three-dimensional after all."]}, "run_times": {"relaxation_and_ground_state": ["The learned potential PET-OMat, first guess at the structure, which DFT may not use (8 atoms): 9 s on 4 vCPUs (AMD EPYC).", "r²SCAN+rVV10 single point, 2 runs (8 atoms): 14 s (108 k-points, light settings) and 34 s (30 k-points, spin-polarised) on 4 vCPUs (AMD EPYC).", "r²SCAN+rVV10 single point, 2 runs (8 atoms, 108 k-points, spin-polarised, light settings): 15 to 23 s each on 16 vCPUs (AMD EPYC).", "r²SCAN+rVV10 relaxation, 3 runs (8 atoms, 4 steps): from 26 s (288 k-points) to 87 s (288 k-points, spin-polarised) on 16 vCPUs (AMD EPYC), summing to 2.5 min.", "r²SCAN+rVV10 single point with band energies (8 atoms, 288 k-points, bands at 209 k-points, spin-polarised): 75 s on 16 vCPUs (AMD EPYC).", "Together these used 75 vCPU-minutes."]}}